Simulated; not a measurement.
{"formula": "C2H24Co2N22O8", "space_group": "P-1", "property": "band gap", "method": {"name": "HSE06, without phonons or spin–orbit coupling, but for the values that name the coupling", "program": "dft", "known_error": ""}, "notes": ["If this gap lies between the filled and the empty d levels of Co, HSE06 may overstate it, since in pyrite it sets such levels over 1 eV farther apart than GW does (Zhang and Jiang, 2021, Front. Chem. 9, 747972).", "Coordinates of k are in the reciprocal axes of the conventional cell."], "structure": {"cell": {"a": 7.078, "b": 7.197, "c": 10.091, "alpha": 96.49, "beta": 106.57, "gamma": 94.27}, "sites": [["Co", "2i", 0.0294, 0.2545, 0.2546], ["C", "2i", 0.4552, 0.3407, 0.8487], ["O", "2i", 0.045, 0.7117, 0.4909], ["O", "2i", 0.0808, 0.2047, 0.9941], ["O", "2i", 0.2793, 0.6301, 0.6539], ["O", "2i", 0.335, 0.1485, 0.1539], ["N", "2i", 0.0092, 0.5018, 0.8071], ["N", "2i", 0.0819, 0.0168, 0.3252], ["N", "2i", 0.116, 0.6896, 0.6144], ["N", "2i", 0.1655, 0.1964, 0.1186], ["N", "2i", 0.2184, 0.8566, 0.8832], ["N", "2i", 0.2779, 0.3675, 0.3919], ["N", "2i", 0.305, 0.2293, 0.7549], ["N", "2i", 0.3748, 0.6699, 0.1841], ["N", "2i", 0.3842, 0.1487, 0.6621], ["N", "2i", 0.4235, 0.7898, 0.3015], ["N", "2i", 0.4223, 0.4567, 0.9566], ["H", "2i", 0.0392, 0.0831, 0.7087], ["H", "2i", 0.0267, 0.4088, 0.7287], ["H", "2i", 0.1115, 0.5526, 0.1666], ["H", "2i", 0.1334, 0.5007, 0.8893], ["H", "2i", 0.12, 0.0368, 0.4317], ["H", "2i", 0.1987, 0.9589, 0.302], ["H", "2i", 0.226, 0.8092, 0.9759], ["H", "2i", 0.2261, 0.9997, 0.9031], ["H", "2i", 0.2916, 0.3175, 0.4845], ["H", "2i", 0.2858, 0.5103, 0.4132], ["H", "2i", 0.3387, 0.822, 0.8532], ["H", "2i", 0.396, 0.3336, 0.3586]], "relaxed_in": "r²SCAN+rVV10", "starting_structure": "a measured one from the Crystallography Open Database"}, "values": {"band_gap_eV": 3.54, "gap_type": "direct", "valence_top_at": "zone-boundary point k = (0.5, 0, −0.5)", "conduction_bottom_at": "zone-boundary point k = (0.5, 0, −0.5)", "least_direct_gap_eV": 3.54, "band_gap_with_spin_orbit_eV": 3.54}, "ground_state": {"method": "r²SCAN+rVV10", "program": "dft", "energy_above_hull_meV_per_atom": 255, "band_gap_eV": 2.21, "magnetic_order": "none"}, "notes_on_the_results": {"notes": ["The valence bands are as high at the zone-boundary point k = (0, 0.5, −0.5), to within 0.01 eV.", "Spin–orbit coupling doesn't change the gap in r²SCAN on this structure, and so is taken not to change HSE06's."]}, "run_times": {"this_property": ["HSE06 single point with band energies (58 atoms, 24 k-points, bands at 4 k-points): 80 s on 32 vCPUs (Intel Xeon).", "r²SCAN single point, 2 runs (58 atoms): 9 s (24 k-points) and 22 s (96 k-points) on 16 vCPUs.", "r²SCAN single point with band energies, 2 runs (58 atoms, 24 k-points): 11 s (bands at 37 k-points) and 40 s (bands at 106 k-points) on 16 vCPUs.", "r²SCAN+SOC single point with band energies (58 atoms, 24 k-points, with a search for the band edges over many further k-points): 16 s on 16 vCPUs (AMD EPYC).", "Together these used 69 vCPU-minutes.", "Of these, the runs added for a study of the band edges with spin–orbit coupling (methods run: r²SCAN, r²SCAN+SOC) used 26 vCPU-minutes.", "A calculation may also rest on runs that weren't added for it."]}}